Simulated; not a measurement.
{"defect": "a dangling bond on Si, backed by three Si (a centre of the Pb family)", "passivant": "F", "place": "0.9 Å into the Si from interface 1, Si(001) under Si₂N₂O", "stack": "Si₂N₂O on Si(001)", "series": ["one dangling bond's passivants (at H119, a dangling bond on Si, backed by three Si (a centre of the Pb family)) in a stack of Si₂N₂O on Si(001), by the passivant", "F on the dangling bonds in a stack of Si₂N₂O on Si(001)"], "model": "The clean cell has 244 atoms and is 11.5 × 11.5 Å in the plane. It repeats 18 Å of Si and 10 Å of amorphous Si₂N₂O, with no vacuum. In the plane the Si has r²SCAN's lattice constant (a = 5.444 Å). The film is one small, fully bonded network of about 2.9 g/cm³, which stands in for the glass. The channel's atoms with one, two and three bonds to O or N number 2, 6 and 1 at interface 1, and 2, 6 and 1 at interface 2. The cell is one of 48 networks that were annealed by switching bonds under a model of springs, with eight H atoms on chosen sorts of site. The learned potential PET-MAD relaxed the lowest, and r²SCAN chose among eight for a low energy, a clean gap, a small field in the channel and a usual density. The first choice broke bonds as it aged, and this is a later one. The cell was aged until 47 anneals and pushes with PET-MAD proposed nothing that r²SCAN put 0.01 eV lower. r²SCAN then relaxed its atoms and its period. A real interface has many local structures, and this is only one.", "method": "Plane-wave PAW DFT in our DFT code, with waves that fade out about a cutoff of 510 eV and end at 561, the one k-point (¼, ¼, ¼) and 0.01 eV of Gaussian smearing. The meta-GGA r²SCAN and the screened hybrid HSE06 each relaxed all the atoms, at a fixed lattice. The learned potential PET-MAD, which knows no charge, relaxed 10 starts of the bare defect and 40 with the passivant, and proposed their forms. Rough neutral single points, and then the relaxed states' orbitals, suggested which charges could be stable with the Fermi level between about -1.5 and 2.7 eV on HSE06's scale below. No charge past ±4 was tried, nor past ±2 in a cell that differs from the clean one only by an O atom or an added H. r²SCAN relaxed the likeliest forms, and any that were built by rule, with the charge +1, 0 or −1 when bare and 0 with the passivant. In each charge that the passivated one held, it also relaxed any new form among the lowest two that another learned potential found from those forms and 32 or more distortions. For the passivated defect that search had two rounds, whose starts and forms are counted together, repeats included. The second had more and other distortions, and handed up to twice as many forms to r²SCAN. HSE06 relaxed the lowest of them, and further starts. Each charge's lowest state was then solved again with a free spin and a search for lower electronic states. A charge counts only if it stays at the defect, and its periodic images are removed by this study's own solution of Komsa and Pasquarello's model for layered dielectrics. The single points are only of the charges that HSE06 holds. So small a cell can't show a shallow level. A layer's band edges are calculated apart, in the same functional on a k-mesh, and lined up by the potential at its inner atoms. They are the bulk material's, and lack a thin layer's confinement, though a monolayer's are those of the lone sheet. A crystal's have r²SCAN's shift from spin–orbit coupling, which nothing else has, and a glass's lie in the tails of its bands. No energy has vibrations or temperature.", "known_errors": "Against 10 measured activation energies of H₂'s reaction with dangling bonds and of the H's loss, with zero-point terms, HSE06 was 0.35 eV off on average (16% of their size). That missed our marks, but beat predicting no change between like cases. The others' mean misses were: HISS 0.36 eV (17%), r²SCAN 0.39 eV (18%). At the Si and Ge of a channel, its barriers counted from H₂ in the gas were on average 0.33 eV too low (21%), and its energies to free an H atom 0.48 eV too high (18%). Some of the measured barriers count from H₂ dissolved in the oxide, which could move that first error by 0.1 eV (6%) either way. Those are all in Si, SiGe, SiC or SiO₂, and no other material's, passivant's or step's energy was checked. r²SCAN's anharmonic X–H stretches were on average 2.6% from 12 measured ones, some of them on free surfaces. That failed our check, as it did no better between like cases than predicting no change. Against 10 measured levels of dangling bonds at Si and SiC under SiO₂, HSE06 was 0.58 eV off on average (28% of the gap). That failed our check, as it did no better between like cases than predicting no change. On Si its +1/0 levels were on average 0.31 eV too low (28%), and its 0/−1 levels 0.13 eV too high (12%). On SiC those of a C adatom over a second-layer C, which may not be the measured centre, were 2.01 eV too high (62%). Against 46 measured levels of main-group defects in bulk crystals, placed in the middle of such stacks' channels, HSE06 gave a value for 43, and was 0.13 eV off on average (7% of the gap). That missed our marks, but beat predicting no change between like cases. Against 24 measured levels of transition metals placed likewise, HSE06 was 0.18 eV off on average (13% of the gap). That passed our check. Against 9 measured levels in insulators, which are less surely assigned, HSE06 gave a value for 7, and was 0.54 eV off on average (8% of the insulator's calculated gap), mostly too low. That missed our marks, but beat predicting no change between like cases. Against 36 measured valence offsets at insulators, HSE06 was 0.73 eV off on average (36% of their size), mostly too low. That missed our marks, but beat predicting no change between like cases. HSE06's isotropic hyperfine couplings were a median of 22% from 9 measured ones. That missed our marks, but beat predicting no change between like cases. A 4×4 k-mesh moved r²SCAN's formation energies of seven defects by up to 0.03 eV (about 1%) in a stack on Si that is 12 Å wide, and a Si vacancy's by 0.18 eV (about 5%) in one of 11 Å. The search for forms had one round unless the method says two, and it can miss a lower one, above all in a glass. After one round, a harder search put some charge over 0.1 eV lower in r²SCAN in 18 of 70 random defects, by 0.55 eV on average (19% of those formation energies) and up to 1.3. After two, a third round did so in 8 of 50 others, by 0.47 eV on average (23% of those formation energies) and up to 1.0. A state with fewer than two unpaired electrons had our DFT code's light search for lower electronic states, and its standard one lowered none of 180 such states. In 139 defects, VASP's r²SCAN levels on the same structures differed by 0.02 eV on average (0.8% of the first layer's HSE06 gap). In 73 cases drawn at random, a wider search from another seed found a passivated form over 0.1 eV lower in r²SCAN for 21, by up to 3.44 eV (74% of its binding energy). In 69 cases, VASP's r²SCAN binding energy on the same structures differed by 0.03 eV on average (0.5%).", "notes": ["The stack was built round an H atom at this site, so a larger passivant may have less room than one that was there as the insulator grew.", "In each charge the search preferred forms in which the passivant stays as a cap on that atom. One with other bonds can be lower.", "The lone interstitial: In HSE06's charge +1 it brings the new bonds Si55–F245 and Si65–F245. In HSE06's charge −1 it brings the new bond Si58–F245.", "With the passivant: No other charge was run, as no form had an orbital at the defect that could take one in that range. This cell can't show a shallow level."], "conventions": "Edges, levels and orbitals count from each functional's own valence edge of Si, where that layer comes nearest to the bare defect, though a lone interstitial inside that layer counts from the edge at its own place. A built-in field makes that edge vary with depth, which moves any energy that changes the charge. A binding energy is what it takes to remove the passivant, and a reaction energy is negative where passivation gives energy off. An energy at an edge or at mid-gap has the Fermi level there in Si, and each defect in its lowest held charge. Atoms keep their numbers in the clean stack, added ones follow those, and z runs across the layers. Each near atom is at its periodic image nearest the defect, so a bond may cross the cell's edge. An IAO charge is an atom's charge in our DFT code's intrinsic atomic orbitals.", "band_edges_eV": {"HSE06": {"Si": {"valence": 0.0, "conduction": 1.13}, "amorphous Si₂N₂O": {"valence": -1.5, "conduction": 3.51}}, "HISS": {"Si": {"valence": 0.0, "conduction": 1.41}, "amorphous Si₂N₂O": {"valence": -1.79, "conduction": 4.09}}, "TASK": {"Si": {"valence": 0.0, "conduction": 1.0}, "amorphous Si₂N₂O": {"valence": -1.39, "conduction": 3.91}}, "r²SCAN": {"Si": {"valence": 0.0, "conduction": 0.76}, "amorphous Si₂N₂O": {"valence": -1.14, "conduction": 2.93}}, "G₀W₀ from HSE06, in the bulk crystal, on HSE06's scale, with no like correction to the defect's levels": {"known_error": "G₀W₀'s edges aren't shown to be better than the hybrids'. It has no vertex terms or vibrations, its gap of Si is 1.41 eV, or 26% over the 1.12 measured at room temperature, and a start from r²SCAN made seven crystals' gaps 6 to 15% narrower.", "Si": {"valence": -0.55, "conduction": 0.86}}}, "binding_energy_eV": {"against a free F atom": {"with both in charge 0": {"HSE06": 5.34, "HISS": 5.48, "r²SCAN": 5.52}, "at the valence edge": {"HSE06": 5.21, "HISS": 5.29, "r²SCAN": 5.52}, "at mid-gap": {"HSE06": 5.34, "HISS": 5.48, "r²SCAN": 5.52}, "at the conduction edge": {"HSE06": 5.32, "HISS": 5.47, "r²SCAN": 5.52}}, "against interstitial F, as found at one place 8.0 Å into the Si": {"at the valence edge, where HSE06 gives that the charge +1": {"HSE06": 2.13, "r²SCAN": 2.48}, "at mid-gap, where HSE06 gives that the charge +1": {"HSE06": 2.82, "r²SCAN": 2.86}, "at the conduction edge, where HSE06 gives that the charge −1": {"HSE06": 2.76, "r²SCAN": 2.85}}}, "reaction_energy_at_mid-gap_eV": {"exchanging atoms with F₂ molecules": {"HSE06": -4.56, "HISS": -4.83, "r²SCAN": -4.66}, "from HF, giving off 1/2 H₂": {"HSE06": -1.66, "HISS": -1.79, "r²SCAN": -1.85}}, "effect on the gap of Si": {"bare, it has a deep level in the gap; with the passivant, it is neutral across the gap": ["HSE06", "HISS"], "bare, it is neutral across the gap; with the passivant, it is neutral across the gap": ["r²SCAN"]}, "lowest_held_charges_as_the_Fermi_level_rises_through_that_gap": {"bare": {"HSE06": ["+1", "0", "−1"], "HISS": ["+1", "0", "−1"], "TASK": ["0", "−1"], "r²SCAN": ["0"]}, "passivated": {"HSE06": ["0"], "HISS": ["0"], "r²SCAN": ["0"]}}, "charge_transition_levels_eV": {"bare": {"+1/0": {"HSE06": 0.13, "HISS": 0.19, "TASK": -0.1, "r²SCAN": -0.09}, "0/−1": {"HSE06": 1.1, "HISS": 1.4, "TASK": 0.98, "r²SCAN": 0.86}}, "passivated": "No deep level was found."}, "agreement_of_the_functionals": {"spread_of_the_binding_energy_at_mid-gap": "0.18 eV, or 3% of HSE06's binding energy", "all_give_the_reaction_with_the_elements_one_sign": true, "all_give_one_effect_on_the_gap": false}, "bare_at_mid-gap_in_HSE06": [{"charge": "0", "net_spin_moment_mu_B": 1, "atoms": [{"atom": "Si115", "bonds_angstrom": {"Si100": 2.343, "Si106": 2.411, "Si118": 2.439}, "bond_angles_degrees": [103.2, 111.0, 120.8], "iao_charge": -0.06, "iao_charge_in_the_clean_stack": 0.1}], "largest_move_of_a_host_atom_angstrom": {"within 5 Å": 0.09, "beyond": 0.03}, "hirshfeld_spins": {"Si115": 0.55}, "hyperfine_couplings_MHz": [{"atom": "Si115", "isotope": "Si-29", "isotropic": -267.2, "principal_values": [-408.2, -197.5, -195.8]}, {"atom": "Si116", "isotope": "Si-29", "isotropic": -53.7, "principal_values": [-65.4, -48.3, -47.5]}, {"atom": "Si92", "isotope": "Si-29", "isotropic": -43.7, "principal_values": [-52.2, -40.2, -38.8]}, {"atom": "Si118", "isotope": "Si-29", "isotropic": 21.0, "principal_values": [14.1, 23.5, 25.5]}], "localised_orbitals": [{"eV": -0.04, "spin": "up", "filling": 1.0, "share_on_the_near_atoms": 0.67, "largest_shares": {"Si115": 0.33, "Si116": 0.06, "Si118": 0.05}}, {"eV": 1.51, "spin": "down", "filling": 0.0, "share_on_the_near_atoms": 0.41, "largest_shares": {"Si115": 0.21}}], "included_correction_for_periodic_images_eV": 0.0}], "passivated_in_HSE06": [{"charge": "0", "net_spin_moment_mu_B": 0, "atoms": [{"atom": "F245", "bonds_angstrom": {"Si115": 1.628}, "iao_charge": -0.53}, {"atom": "Si115", "bonds_angstrom": {"F245": 1.628, "Si100": 2.345, "Si118": 2.45, "Si106": 2.463}, "bond_angles_degrees": [96.7, 103.1, 107.5, 113.1, 117.1, 117.5], "iao_charge": 0.57, "iao_charge_in_the_clean_stack": 0.1}], "new_bonds_angstrom": {"Si115–F245": 1.63}, "largest_move_of_a_host_atom_angstrom": {"within 5 Å": 0.06, "beyond": 0.02}, "included_correction_for_periodic_images_eV": 0.0, "near_atoms_angstrom": {"F245": [0.25, -0.56, 0.54], "Si115": [-0.25, 0.56, -0.54], "Si100": [1.55, 0.33, -2.02], "Si118": [-0.26, 2.72, 0.62], "N136": [-1.81, -0.85, 2.12], "Si106": [-2.2, 0.0, -1.93], "O236": [-0.79, -2.89, 0.14], "Si190": [-1.19, -2.39, 1.62], "O237": [3.07, -0.36, 0.63], "Si109": [3.34, 0.79, -0.53], "O239": [0.08, -2.7, 2.59], "N138": [0.99, 3.19, 1.79], "N137": [-3.74, 0.82, 0.77], "N173": [-1.77, 3.29, 1.24], "O224": [0.0, -0.37, 3.92], "Si189": [3.25, -1.66, 1.57], "N161": [2.32, -1.37, 3.08], "Si196": [0.8, -1.8, 3.72], "Si92": [1.47, 2.14, -3.47]}}], "higher_forms_with_the_passivant": {"charge 0": {"r²SCAN": [{"eV_higher": 0.28, "net_spin_moment_mu_B": 0, "new_bonds_angstrom": {"Si115–F245": 1.63}}, {"eV_higher": 0.86, "net_spin_moment_mu_B": 0, "new_bonds_angstrom": {"Si115–F245": 1.66, "Si116–N173": 1.83}, "broken_bonds_angstrom": {"Si116–Si118": 3.19}}, {"eV_higher": 1.77, "net_spin_moment_mu_B": 0, "new_bonds_angstrom": {"Si108–O236": 1.64, "Si115–F245": 1.66, "Si117–Si190": 2.43}, "broken_bonds_angstrom": {"Si108–Si117": 3.12, "Si190–O236": 2.96}}]}}, "run_times": ["r²SCAN relaxation in our DFT code, 26 runs (243 to 245 atoms): 43 to 576 s each on 16 vCPUs (AMD EPYC, Intel Xeon, Intel Xeon Platinum 8488C).", "search of the defect's forms with the learned potential PET-MAD, 5 runs (243 to 245 atoms): 223 to 509 s each on 16 vCPUs (AMD EPYC, Intel Xeon).", "r²SCAN single point with a search for lower states in our DFT code, 6 runs (243 to 245 atoms): 87 to 615 s each on 16 vCPUs (AMD EPYC, Intel Xeon).", "r²SCAN rough single points on the proposed forms in our DFT code, 7 runs (243 to 245 atoms): 18 to 172 s each on 16 vCPUs (AMD EPYC, Intel Xeon).", "HSE06 relaxation in our DFT code, 4 runs (243 to 244 atoms): 241 to 721 s each on 16 vCPUs (AMD EPYC, Intel Xeon).", "HSE06 single point with a search for lower states in our DFT code, 4 runs (243 to 244 atoms): 364 to 459 s each on 32 vCPUs (AMD EPYC).", "HISS single point with a search for lower states in our DFT code, 3 runs (243 atoms): 41 to 49 s each on one H200.", "HISS single point with a search for lower states in our DFT code (244 atoms): 365 s on 32 vCPUs (AMD EPYC).", "TASK single point with a search for lower states in our DFT code, 4 runs (243 to 244 atoms): 88 to 251 s each on 16 vCPUs (AMD EPYC, Intel Xeon).", "r²SCAN relaxation in our DFT code, 5 runs (244 atoms): 10 to 14 s each on one H100.", "relaxations with a learned potential, and not DFT, 6 runs (244 to 245 atoms): 5 to 10 s each on one shared H100.", "r²SCAN single point with a search for lower states in our DFT code (244 atoms): 11 s on one H100.", "HSE06 relaxation in our DFT code, 5 runs (244 to 245 atoms): 15 to 29 s each on one H100.", "HSE06 single point with a search for lower states in our DFT code, 4 runs (244 to 245 atoms): 31 to 44 s each on one H100.", "HISS single point with a search for lower states in our DFT code (244 atoms): 46 s on one H100."]}